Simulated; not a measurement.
{"material": "amorphous Si₀.₉Zr₀.₁O₂ on GaN", "family": "amorphous insulators on GaN and silicon carbide", "design": {"channel": "GaN", "host": "Si", "guest": "Zr", "share": 0.1, "nitrogen": 0}, "what": "one cell of amorphous Si₀.₉Zr₀.₁O₂", "formula": "Zr4O76Si34", "method": "Quenched from the melt with the learned potential PET-MAD, which also gave the vibrations, and relaxed with its cell in r²SCAN (our DFT code). The gap with vibrations is from one snapshot, so its difference from the gap at rest is noisy. A gap is at Γ. It passes over one filled level for every 20 anions, and up to as many empty ones that are spread over fewer than ten atoms. The optical permittivity is from r²SCAN in VASP.", "check_against_measurements": {"summary": "Barriers for holes were compared with 18 photoemission values from three groups, mostly of simple oxides on GaN. A change of insulator within one group's values was 0.63 eV off, against 1.03 eV for predicting no change, but among the metal oxides alone it was hardly better than predicting no change. Barriers for electrons failed the same check (1.6 eV off, no better than no change), and oxynitrides, the interface's own dipole and the other properties are unchecked.", "properties": {"barrier for holes": {"bar": "missed, with an error in a change of 0.63 eV, where 0.5 was allowed and predicting no change gives 1.03", "least_change_taken_as_resolved": "0.65 eV"}}, "failed": {"barrier for electrons": "an error in a change of 1.63 eV, against a bar of 0.50 and 1.60 for predicting no change"}}, "known_limit": "Against 12 measured cases on GaN and SiC, ten of this method's conduction edges were within about 0.8 eV, as often high as low. MgO's was about 3 eV too low, and that of an oxide of Al and Ti 1.5 eV too high. So a change in the barrier for electrons between insulators was no better than predicting none.", "caveats": ["By our own rule, a cell is partly crystallised if its cations' strongest Bragg peak is over half a perfect crystal's. Glassy ones have 0.15 to 0.4 of it, and some lie between.", "The hybrid's gaps of these glasses can miss those of real films by about 2 eV either way. Silica's is 9.9 eV against a measured 8.9 (Afanas'ev and Stesmans, 2000), and MgO's barriers on GaN are 2.3 eV for holes and 0.1 for electrons, against a measured 1.2 and 2.8 (Supardan and colleagues, 2019)."], "quench_ps": 13.8, "partly_crystallised": false, "density_g_cm3": 2.399, "optical_permittivity_zz": 2.25, "gap_ev": {"r2scan": 5.385, "hse06": 6.575, "dielectric_dependent_pbe0": 9.418, "dielectric_dependent_pbe0_with_vibrations": 9.507}, "cations": {"Si": {"anions_around": 3.971, "median_bond_angstrom": 1.62}, "Zr": {"anions_around": 5.25, "median_bond_angstrom": 2.028}}, "largest_force_left_ev_angstrom": 0.041, "structure_from_learned_potential": {"lattice_angstrom": [[12.003, 0.0, 0.0], [0.0, 12.003, 0.0], [0.0, 0.0, 12.003]], "sites_fractional": [["O", 0.3313, 0.945, 0.5725], ["O", 0.7971, 0.755, 0.0756], ["O", 0.1368, 0.0225, 0.0527], ["Si", 0.4914, 0.2008, 0.4706], ["O", 0.6151, 0.3768, 0.9014], ["Zr", 0.4935, 0.9576, 0.0887], ["Si", 0.7441, 0.3554, 0.8685], ["O", 0.2799, 0.772, 0.2945], ["O", 0.6201, 0.0497, 0.1416], ["O", 0.5147, 0.3555, 0.7071], ["O", 0.1336, 0.2894, 0.458], ["O", 0.8673, 0.0696, 0.7972], ["O", 0.2666, 0.1821, 0.9878], ["O", 0.0411, 0.4809, 0.3157], ["O", 0.375, 0.1674, 0.3908], ["Si", 0.9203, 0.5402, 0.059], ["Si", 0.3594, 0.135, 0.9006], ["Zr", 0.3147, 0.7283, 0.9761], ["O", 0.0867, 0.6892, 0.3407], ["Si", 0.4977, 0.3519, 0.8404], ["O", 0.9541, 0.5833, 0.9347], ["Si", 0.3364, 0.9843, 0.7072], ["Si", 0.7361, 0.0748, 0.0754], ["Si", 0.9091, 0.5455, 0.8119], ["O", 0.2648, 0.4349, 0.0347], ["O", 0.6059, 0.9616, 0.5384], ["O", 0.4187, 0.0327, 0.9659], ["O", 0.6082, 0.5088, 0.5805], ["Si", 0.581, 0.7591, 0.9262], ["O", 0.9579, 0.2737, 0.2703], ["O", 0.798, 0.0149, 0.3713], ["O", 0.4908, 0.3334, 0.4927], ["Si", 0.2817, 0.4685, 0.9048], ["O", 0.7938, 0.1668, 0.1556], ["O", 0.3195, 0.0733, 0.1764], ["O", 0.747, 0.2517, 0.7821], ["Si", 0.3688, 0.6271, 0.5542], ["O", 0.9993, 0.848, 0.0637], ["Si", 0.2583, 0.8327, 0.6079], ["O", 0.1449, 0.0912, 0.5618], ["O", 0.9615, 0.1578, 0.5406], ["Si", 0.6187, 0.6405, 0.5461], ["O", 0.8321, 0.8617, 0.7517], ["O", 0.0214, 0.936, 0.8685], ["O", 0.949, 0.6175, 0.1671], ["Si", 0.2581, 0.5049, 0.1496], ["Si", 0.6191, 0.7087, 0.3103], ["Si", 0.9162, 0.9717, 0.3249], ["Si", 0.7167, 0.6471, 0.0899], ["O", 0.4703, 0.9683, 0.7265], ["O", 0.1949, 0.8349, 0.9673], ["O", 0.6585, 0.0645, 0.7281], ["Si", 0.5594, 0.0306, 0.6443], ["O", 0.4895, 0.1369, 0.5902], ["Si", 0.9505, 0.3093, 0.9952], ["Si", 0.0544, 0.5937, 0.249], ["O", 0.6774, 0.6354, 0.2157], ["O", 0.6689, 0.7447, 0.8272], ["O", 0.9929, 0.9576, 0.6511], ["O", 0.2412, 0.8865, 0.7341], ["O", 0.2554, 0.5997, 0.8987], ["O", 0.6658, 0.6519, 0.422], ["O", 0.4508, 0.7523, 0.8898], ["O", 0.8179, 0.3181, 0.9743], ["Si", 0.9297, 0.9536, 0.7702], ["Si", 0.9259, 0.1762, 0.1873], ["O", 0.4497, 0.2308, 0.8745], ["O", 0.0107, 0.4826, 0.7479], ["O", 0.0914, 0.2883, 0.6728], ["O", 0.0162, 0.307, 0.8784], ["O", 0.9997, 0.9601, 0.4316], ["Zr", 0.6382, 0.9912, 0.3785], ["O", 0.895, 0.8578, 0.2533], ["Si", 0.3808, 0.721, 0.221], ["O", 0.4693, 0.9818, 0.2901], ["Si", 0.7443, 0.1208, 0.8147], ["O", 0.4842, 0.69, 0.2973], ["O", 0.4904, 0.6851, 0.54], ["Zr", 0.1126, 0.3325, 0.3011], ["O", 0.5952, 0.8745, 0.9942], ["O", 0.2848, 0.6244, 0.4468], ["O", 0.9705, 0.0586, 0.2372], ["O", 0.9806, 0.419, 0.0704], ["O", 0.8675, 0.6546, 0.7476], ["Si", 0.0868, 0.914, 0.9857], ["O", 0.3076, 0.7107, 0.6405], ["O", 0.8172, 0.9674, 0.0728], ["Si", 0.209, 0.1274, 0.0978], ["O", 0.7091, 0.1076, 0.946], ["Si", 0.5023, 0.4243, 0.5934], ["O", 0.3896, 0.5007, 0.5953], ["O", 0.3512, 0.6128, 0.1372], ["O", 0.2048, 0.3991, 0.8202], ["O", 0.6411, 0.8398, 0.303], ["O", 0.9801, 0.1978, 0.0625], ["Si", 0.8764, 0.855, 0.1183], ["Si", 0.0857, 0.2177, 0.5589], ["Si", 0.3823, 0.0791, 0.2933], ["Si", 0.0801, 0.3699, 0.778], ["O", 0.801, 0.4644, 0.815], ["Si", 0.0202, 0.0326, 0.5437], ["O", 0.1514, 0.588, 0.1534], ["O", 0.3036, 0.0912, 0.7838], ["O", 0.607, 0.6577, 0.0123], ["O", 0.4, 0.8109, 0.1201], ["O", 0.7016, 0.714, 0.6224], ["O", 0.7851, 0.536, 0.0573], ["O", 0.1798, 0.8093, 0.499], ["Si", 0.7678, 0.7445, 0.7366], ["O", 0.1635, 0.2119, 0.1876], ["O", 0.4112, 0.4481, 0.8751], ["Si", 0.2039, 0.7227, 0.3968], ["O", 0.5883, 0.154, 0.3934], ["O", 0.2578, 0.4223, 0.2518]]}, "structure_after_r2scan": {"lattice_angstrom": [[12.42, -0.087, -0.264], [-0.087, 12.182, -0.157], [-0.264, -0.157, 11.609]], "sites_fractional": [["O", 0.3264, 0.9425, 0.5838], ["O", 0.801, 0.7459, 0.0763], ["O", 0.1237, 0.026, 0.049], ["Si", 0.4981, 0.1954, 0.4711], ["O", 0.6121, 0.375, 0.9064], ["Zr", 0.5053, 0.9397, 0.0977], ["Si", 0.7345, 0.3519, 0.8684], ["O", 0.2735, 0.7824, 0.2883], ["O", 0.6321, 0.0354, 0.1561], ["O", 0.5103, 0.3614, 0.7088], ["O", 0.145, 0.2928, 0.4638], ["O", 0.8626, 0.0656, 0.81], ["O", 0.2751, 0.1689, 0.9986], ["O", 0.0475, 0.4814, 0.3264], ["O", 0.3815, 0.154, 0.3981], ["Si", 0.9094, 0.5341, 0.0742], ["Si", 0.3714, 0.133, 0.9173], ["Zr", 0.3135, 0.7639, 0.9208], ["O", 0.0919, 0.6907, 0.3461], ["Si", 0.4929, 0.3537, 0.8458], ["O", 0.934, 0.5705, 0.9445], ["Si", 0.3586, 0.9777, 0.7187], ["Si", 0.7384, 0.064, 0.0818], ["Si", 0.8891, 0.5412, 0.8138], ["O", 0.2657, 0.4435, 0.0375], ["O", 0.6037, 0.9602, 0.5216], ["O", 0.435, 0.0341, 0.9833], ["O", 0.6042, 0.5063, 0.5685], ["Si", 0.5903, 0.759, 0.9066], ["O", 0.9626, 0.27, 0.2787], ["O", 0.8064, 0.018, 0.3761], ["O", 0.4925, 0.3265, 0.4896], ["Si", 0.2833, 0.4799, 0.908], ["O", 0.7965, 0.1595, 0.162], ["O", 0.2924, 0.0598, 0.1921], ["O", 0.7343, 0.2422, 0.7857], ["Si", 0.3769, 0.6236, 0.5461], ["O", 0.9944, 0.8471, 0.0679], ["Si", 0.2741, 0.8227, 0.6169], ["O", 0.1457, 0.1033, 0.5746], ["O", 0.9702, 0.1667, 0.5312], ["Si", 0.616, 0.6348, 0.5311], ["O", 0.8414, 0.8595, 0.7239], ["O", 0.012, 0.928, 0.8676], ["O", 0.9523, 0.6166, 0.1776], ["Si", 0.2581, 0.5064, 0.1615], ["Si", 0.606, 0.7227, 0.2944], ["Si", 0.919, 0.9743, 0.3279], ["Si", 0.7136, 0.6452, 0.076], ["O", 0.487, 0.9638, 0.7241], ["O", 0.181, 0.8359, 0.9676], ["O", 0.6702, 0.0504, 0.7218], ["Si", 0.5684, 0.0245, 0.6365], ["O", 0.5026, 0.1341, 0.5941], ["Si", 0.9444, 0.3127, 0.0004], ["Si", 0.0592, 0.5902, 0.256], ["O", 0.6363, 0.6535, 0.1817], ["O", 0.67, 0.7848, 0.8057], ["O", 0.9927, 0.979, 0.6559], ["O", 0.2826, 0.8672, 0.7589], ["O", 0.2744, 0.6127, 0.902], ["O", 0.6489, 0.6494, 0.4], ["O", 0.4644, 0.7554, 0.868], ["O", 0.8157, 0.322, 0.9746], ["Si", 0.9248, 0.9568, 0.7672], ["Si", 0.9262, 0.1743, 0.1902], ["O", 0.4488, 0.2343, 0.8857], ["O", 0.9899, 0.4866, 0.7483], ["O", 0.0837, 0.3008, 0.6782], ["O", 0.0138, 0.3216, 0.887], ["O", 0.0077, 0.9649, 0.4342], ["Zr", 0.6499, 0.0006, 0.3634], ["O", 0.8945, 0.8583, 0.2587], ["Si", 0.369, 0.728, 0.2127], ["O", 0.4682, 0.9813, 0.2793], ["Si", 0.7429, 0.1142, 0.8197], ["O", 0.4762, 0.7347, 0.2941], ["O", 0.4939, 0.6817, 0.536], ["Zr", 0.1139, 0.3349, 0.3034], ["O", 0.6009, 0.8542, 0.0079], ["O", 0.2927, 0.6305, 0.4354], ["O", 0.9689, 0.0571, 0.2363], ["O", 0.9702, 0.417, 0.089], ["O", 0.8483, 0.6541, 0.761], ["Si", 0.0776, 0.9111, 0.9891], ["O", 0.3234, 0.7032, 0.643], ["O", 0.8145, 0.9581, 0.0712], ["Si", 0.2023, 0.123, 0.102], ["O", 0.7033, 0.0989, 0.951], ["Si", 0.5023, 0.4232, 0.5881], ["O", 0.394, 0.4981, 0.5821], ["O", 0.3531, 0.6016, 0.1709], ["O", 0.19, 0.4275, 0.8221], ["O", 0.6485, 0.8474, 0.2911], ["O", 0.9687, 0.1984, 0.0605], ["Si", 0.8756, 0.85, 0.1192], ["Si", 0.0895, 0.227, 0.5623], ["Si", 0.3765, 0.0668, 0.2959], ["Si", 0.0692, 0.3857, 0.7837], ["O", 0.7862, 0.4566, 0.8068], ["Si", 0.0256, 0.0453, 0.5465], ["O", 0.1511, 0.5818, 0.1606], ["O", 0.3215, 0.0809, 0.7938], ["O", 0.6351, 0.6457, 0.9607], ["O", 0.3854, 0.8031, 0.0964], ["O", 0.7048, 0.7058, 0.6066], ["O", 0.7789, 0.5313, 0.0799], ["O", 0.1892, 0.8032, 0.509], ["Si", 0.7667, 0.7504, 0.7248], ["O", 0.1574, 0.2163, 0.1817], ["O", 0.4037, 0.4439, 0.8754], ["Si", 0.2098, 0.727, 0.3934], ["O", 0.5902, 0.1541, 0.3902], ["O", 0.2528, 0.4182, 0.2589]]}, "run_times": ["r²SCAN and HSE06 on the channel's crystal in our DFT code (4 atoms): 11 s on 16 vCPUs (Intel Xeon).", "melt, quench and vibrations of the glass with PET-MAD, 6 runs (114 atoms): 2,374 to 2,482 s each on 4 vCPUs (AMD EPYC).", "r²SCAN relaxation of the glass in our DFT code, 6 runs (114 atoms): 124 to 277 s each on 16 vCPUs (AMD EPYC, Intel Xeon).", "levels of the glass in our DFT code, once with HSE06 and twice with dielectric-dependent PBE0, 6 runs (114 atoms): 188 to 464 s each on 16 vCPUs (AMD EPYC, Intel Xeon).", "melt and quench of the insulator on the channel with PET-MAD, 10 runs (297 atoms): 1,053 to 2,272 s each on 16 vCPUs (AMD EPYC, Intel Xeon).", "r²SCAN relaxation of the stack in our DFT code, 10 runs (387 atoms): 348 to 521 s each on 16 vCPUs (AMD EPYC)."]}